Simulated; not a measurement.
{"formula": "C12H14N4", "space_group": "P-1", "property": "effective masses", "method": {"name": "r²SCAN+rVV10 without spin–orbit coupling or phonons, as the bare bands' conductivity masses, averaged over each edge's carriers at 300 K", "program": "The DFT code and BoltzTraP2 26.3.1"}, "notes": ["A carrier's mass is the harmonic mean over directions.", "The distance to the next band is the least at one k-point, among the states within 0.1 eV of the edge.", "Coordinates of k are in the reciprocal axes of the conventional cell.", "The remaining notes are on the crystal's structure and ground state.", "In a crystal of molecules, the gap in r²SCAN+rVV10 was typically 35 to 45% narrower than by G₀W₀ in our tests."], "caution": "Some of these results are doubtful; see the notes after them.", "structure": {"cell": {"a": 4.797, "b": 5.087, "c": 10.033, "alpha": 105.15, "beta": 93.02, "gamma": 93.26}, "sites": [["C", "2i", 0.0292, 0.3601, 0.1009], ["C", "2i", 0.1778, 0.7276, 0.0054], ["C", "2i", 0.2093, 0.5899, 0.108], ["C", "2i", 0.2409, 0.0542, 0.6313], ["C", "2i", 0.259, 0.34, 0.6035], ["C", "2i", 0.4281, 0.6873, 0.2211], ["H", "2i", 0.0485, 0.249, 0.1791], ["H", "2i", 0.0314, -0.0034, 0.6575], ["H", "2i", 0.0696, 0.4466, 0.6299], ["H", "2i", 0.2908, 0.8945, 0.5407], ["H", "2i", 0.2947, 0.3329, 0.496], ["H", "2i", 0.3172, 0.9041, 0.0089], ["H", "2i", 0.4929, 0.3144, 0.2647], ["N", "2i", 0.4457, 0.07, 0.748], ["N", "2i", 0.5003, 0.5228, 0.3036]], "relaxed_in": "r²SCAN+rVV10", "starting_structure": "a measured one from the Crystallography Open Database"}, "values": {"electron_mass_mₑ": 1.9, "electron_masses_by_direction_mₑ": {"at 29° from [111]": 0.98, "at 24° from [1−10]": 2.7, "at 16° from [10−1]": 4.9}, "electron_density_of_states_mass_mₑ": 2.1, "effective_density_of_conduction_states_at_300_K_per_cm3": 7.8e+19, "conduction_bottom_at": "zone-boundary point k = (0, 0.5, −0.5)", "distance_to_the_next_conduction_band_eV": 1.3, "hole_mass_mₑ": 3.2, "hole_masses_by_direction_mₑ": {"along a": 1.6, "at 3° from c": 3.4, "normal to the ac plane": 37}, "hole_density_of_states_mass_mₑ": 4.6, "effective_density_of_valence_states_at_300_K_per_cm3": 2.5e+20, "valence_top_at": "zone-boundary point k = (0.5, −0.5, 0.5)", "distance_to_the_next_valence_band_eV": 0.11}, "ground_state": {"method": "r²SCAN+rVV10", "program": "dft", "energy_above_hull_meV_per_atom": 167, "magnetic_order": "none"}, "notes_on_the_results": {"on_the_method": {"known_error": "We have no test on crystals of molecules or on bands as narrow as its holes', whose masses depend strongly on the functional, and whose real carriers often hop as small polarons."}}, "run_times": {"this_property": ["r²SCAN+rVV10 single point with band energies, 5 runs (30 atoms, 50 k-points): from 7 s (bands at 122 k-points) to 13 s (bands at 320 k-points) on 16 vCPUs (AMD EPYC), summing to 55 s.", "BoltzTraP2, band interpolation and Boltzmann transport (30 atoms, 3 bands, 650 irreducible k-points): 10 s on 4 vCPUs (AMD EPYC).", "Together these used 15 vCPU-minutes."]}}